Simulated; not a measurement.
{"formula": "Fe3NiSb12", "space_group": "R-3", "property": "magnetic ground state among collinear orders", "method": {"name": "r²SCAN", "program": "dft", "known_error": "On metals of V to Ni other than oxides and halides in our tests, it told rightly whether a magnet has a net moment or is an antiferromagnet in 82 of 96, made strong magnets' net moments 14% too large on average, and gave moments to 13 of 22 that have no magnetic order. Its competing phases and elements may have used any of our builds. Put on one zero, their energies agreed within 0.13 meV per atom in nine of ten, but about one magnetic run in fifty ended in another state."}, "notes": ["The moments are spins alone, and a site's is that within a sphere whose radius is about 0.4 of its atom's shortest bond.", "The values with spin–orbit coupling rest on a further run, with no atom moved and the spins started along c. All the others leave it out.", "The polarisation is averaged over about 0.1 eV, and is negative since it favours the spin of the negative moments.", "Moments that are too large can reverse the polarisation's sign, as they do in iron.", "r²SCAN puts the magnetic metals Cr, Fe and Co too low in energy beside many of their compounds, so one that has been made can seem unstable, most of all where that element is among its competing phases.", "r²SCAN can give a metal moments that are too large, or that the real one lacks, and can choose the wrong order."], "caution": "Some of these results are doubtful; see the notes after them.", "values": {"magnetic_order": "ferrimagnetic", "kind_of_order_is_decided_in_this_method": true, "net_moment_μB_per_formula_unit": 0.0, "site_moments_μB": {"Fe": [1.59, -1.59, 0.0]}, "spin_polarisation_at_fermi_level_percent": -1, "with_spin_orbit": {"sizes_of_spin_moments_μB": {"Fe": {"from": 0.01, "to": 1.58}}}, "without_it_on_the_same_k_points": {"sizes_of_spin_moments_μB": {"Fe": {"from": 0.01, "to": 1.58}}}, "list_of_orders_from_another_structure_or_filling": [{"order": "spins opposed in all of the Fe–Fe pairs at 4.57 Å and none at 6.45 Å (1.4 μB on Fe)", "energy_meV_per_magnetic_atom": -44}, {"order": "spins opposed in 2/3 of the Fe–Fe pairs at 4.57 Å and 2/3 at 6.45 Å", "energy_meV_per_magnetic_atom": -18.2}, {"order": "spins opposed in 1/3 of the Fe–Fe pairs at 4.57 Å and 2/3 at 6.45 Å", "energy_meV_per_magnetic_atom": -3.7}, {"order": "parallel spins", "energy_meV_per_magnetic_atom": 0}]}, "structure": {"cell": {"a": 12.901, "c": 7.958}, "sites": [["Fe", "9d", 0.5, 0, 0.5], ["Ni", "3b", 0, 0, 0.5], ["Sb", "18f", 0.0073, 0.1727, 0.3282], ["Sb", "18f", 0.0563, 0.6076, 0.784]], "relaxed_in": "r²SCAN", "starting_structure": "a guess, made by putting other elements into another crystal's structure, and relaxing or resizing it with learned potentials"}, "ground_state": {"method": "r²SCAN", "program": "dft", "energy_above_hull_meV_per_atom": 25}, "notes_on_the_results": {"notes": ["By their coarse meshes of k-points, the list's energies can be several meV off.", "Its opposed Fe moments are equal, as in an antiferromagnet, and it counts as ferrimagnetic only because the cell that was calculated lacks the symmetry that relates their sites in the structure that is given. Spins are opposed in all of the Fe–Fe pairs at 4.57 Å and in all at 6.45 Å.", "This is the lowest state found from 13 collinear starts. The list's distances and energies, per magnetic atom, are from rougher runs with fewer k-points, on the structure to which parallel spins first relaxed. The order that ends lowest has all at 4.57 Å and all at 6.45 Å opposed. With the two compared states relaxed and with the full k-points, this state lies 16.8 meV per magnetic atom below the state whose large Fe spins are parallel. The order that is lowest in the list ends 5.1 meV per magnetic atom above this one. The list leaves out further states, from +11.5 up. The atoms that count as magnetic here are 2/3 of the Fe.", "Parallel spins gain 36 meV per magnetic atom when they are relaxed from the opposed order's symmetrised structure and larger moments. That shifts atoms by up to 0.06 Å, and the gain includes any tilts or other moves that come with it. The comparison of the orders is with that state.", "In its magnetic order, a distortion strains the crystal by up to 0.5% and shifts atoms by up to 0.05 Å, which is averaged out in the structure that is given.", "The list is from before parallel spins gained 36 meV per magnetic atom, so its differences hold much of that gain, and aren't couplings of the spins."]}}